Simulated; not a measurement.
{"formula": "HfPd6Bi", "space_group": "P4/mmm", "property": "optical response and colour of a metal", "method": {"name": "r²SCAN", "program": "dft", "known_error": "In our tests on 21 metals, its reflectance near 633 nm missed the measured one by 4 percentage points in the median, but by 19 to 28 in copper, TiN and AuAl₂, and in an earlier test by 38 in VN."}, "notes": ["The spectrum is that of independent particles, without local fields or spin–orbit coupling. The free electrons' damping isn't calculated, but taken as 0.1 eV. The transitions between bands are smeared by 0.1 eV, and their lifetimes, which would smooth peaks and dips, are left out.", "A reflectance is a flat surface's at normal incidence, and the colour is that of its mirror reflection in daylight. They and ε are means over polarisations. The film is free-standing and has that mean ε, and the sunlight is AM1.5G. The sphere is far smaller than the wavelength, and a value for a range is a mean over photon energy. The dip is the lowest clear local minimum from 390 to 750 nm, and its place is only rough.", "The lowest plasmon is taken as the first energy at which ε₁ rises through zero with an ε₂ under 2, or under 5 if that zero is sharp."], "structure": {"cell": {"a": 4.034, "c": 8.121}, "sites": [["Hf", "1a", 0, 0, 0], ["Pd", "1c", 0.5, 0.5, 0], ["Pd", "1d", 0.5, 0.5, 0.5], ["Pd", "4i", 0, 0.5, 0.2368], ["Bi", "1b", 0, 0, 0.5]], "relaxed_in": "r²SCAN", "starting_structure": "a calculated one from the Alexandria database"}, "values": {"unscreened_plasma_energy_of_free_electrons_eV": 3.22, "least_unscreened_plasma_energy_over_polarisations_eV": 2.68, "polarisation_of_plasmon_and_onset": "across c", "lowest_plasmon_eV": null, "interband_onset_eV": null, "reflectance_percent": {"450 nm": 58, "550 nm": 60, "633 nm": 53, "650 nm": 53}, "permittivity_at_633_nm": {"ε1": 11, "ε2": 24}, "dip_in_reflectance": {"wavelength_nm": 630, "reflectance_percent": 53}, "interband_ε2": {"0.5 eV": 32, "0.75 eV": 32, "1 eV": 34, "1.25 eV": 33, "1.5 eV": 34, "2 eV": 25, "3 eV": 18, "5 eV": 7.8}, "colour_CIELAB": {"L*": 81, "a*": -5, "b*": 1, "C*": 5}, "sunlight_absorbed_by_an_opaque_piece_percent": 42, "daylight_through_a_10_nm_film_percent": 14, "width_of_hyperbolic_range_eV": 0.0, "absorption_of_a_small_sphere_in_water_um2_per_um3": {"400 to 700 nm": 11, "700 to 1350 nm": 3.9}, "mean_interband_ε2_from_800_to_2500_nm": 33}, "ground_state": {"method": "r²SCAN", "program": "dft", "energy_above_hull_meV_per_atom": 12, "magnetic_order": "none"}, "notes_on_the_results": {"notes": ["The free electrons' plasma energy is 3.22 eV (3.5 across c and 2.7 along c). The plasmon is given for light polarised across c, where the crystal conducts best. That polarisation's ε₁ first rises through zero at 0.60 eV, but with an ε₂ of 40 that is too damped to count as a plasmon. That polarisation has no plasmon up to 24 eV.", "Up to 8 eV, the mean ε₂ of the transitions between bands has a local peak of 33 at 2.2 eV. For light polarised across c, the ε₂ of the transitions between bands is already over 1 at 0.3 eV, the lowest energy that is looked at, so no onset is given.", "The absorption of a small sphere of it in water has no strong, clear peak between 0.5 and 5 eV, but rises to 68 μm² per μm³ by 5 eV. The sphere's plasmon needs ε₁ near −3.5 and a small ε₂.", "From 1.62 eV to 1.93 eV, ε₁ is negative for one polarisation and positive for another, and that is the widest of several such stretches. But to count as hyperbolic it has to be larger in size than ε₂ in both, and no such range is 0.05 eV wide. Within that stretch it comes nearest at 1.80 eV, where ε is 12 + 21i across c and −5.8 + 28i along c."]}, "run_times": {"this_property": ["r²SCAN single point with independent-particle optics (8 atoms, 432 k-points, 152 bands, k·p interpolation between the k-points): 96 s on 4 vCPUs (AMD EPYC)."]}}